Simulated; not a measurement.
{"material": "amorphous Ge₅₀Si₂₀Se₃₀", "nominal_atomic_percent": {"Ge": 50.0, "Se": 30.0, "Si": 20.0}, "how_its_cells_were_made": "A learned potential (a NEP) cooled 6 melts of about 100 atoms (starting temperature 1200 K) at 0.7 K/ps, under 0.3 GPa, and another, PET-MAD, annealed them. VASP, in r²SCAN+rVV10 without spin, then relaxed each glass's atoms and volume at 0 K. The melts were cooled under a load, which was chosen to bring six trial glasses near their measured densities. So fast a quench leaves more disorder than a real glass has, and the composition may really crystallise or unmix.", "cell": "Number 4 of 6. One cell's values scatter about the glass's.", "atoms_in_the_cell": {"Ge": 50, "Se": 30, "Si": 20}, "structure": {"method": "A learned potential's quench, last relaxed in r²SCAN+rVV10 by our DFT code.", "cubic_cell_side_angstrom": 13.398, "positions_angstrom": {"Ge": [[7.46, 8.94, 10.9], [0.75, 5.75, 6.16], [12.46, 9.97, 1.29], [2.02, 3.47, 10.95], [10.7, 5.04, 4.12], [7.01, 3.35, 12.37], [8.59, 11.07, 10.96], [1.72, 3.59, 6.99], [8.38, 9.56, 1.2], [4.73, 8.5, 0.88], [9.71, 7.68, 1.84], [9.52, 3.5, 11.89], [4.19, 6.66, 2.52], [4.03, 8.42, 6.12], [1.27, 11.26, 4.84], [11.57, 9.11, 5.14], [4.68, 2.28, 9.3], [10.29, 11.05, 0.6], [1.8, 7.84, 7.0], [8.27, 11.31, 5.09], [5.27, 6.81, 4.74], [12.2, 5.38, 0.34], [1.52, 13.37, 6.09], [7.49, 7.77, 4.57], [11.07, 8.63, 9.18], [10.34, 5.16, 10.04], [13.11, 2.63, 8.01], [8.28, 6.72, 10.14], [0.44, 5.5, 11.75], [7.25, 9.93, 3.36], [1.19, 5.8, 3.76], [6.35, 13.35, 10.37], [4.37, 2.66, 0.06], [7.53, 10.21, 7.12], [6.92, 5.89, 12.1], [6.88, 8.22, 13.16], [1.07, 0.4, 1.9], [10.65, 11.38, 5.36], [0.04, 11.73, 2.76], [11.15, 4.11, 7.91], [3.24, 9.87, 4.31], [7.22, 0.08, 5.13], [3.52, 0.88, 1.69], [4.91, 10.33, 2.57], [3.91, 2.45, 3.61], [11.37, 12.79, 3.52], [12.65, 0.63, 6.72], [13.22, 9.34, 12.33], [6.22, 3.35, 3.86], [11.17, 12.23, 7.74]], "Se": [[9.41, 2.89, 6.85], [2.06, 8.04, 3.02], [5.58, 4.66, 5.78], [4.53, 5.95, 11.49], [7.1, 6.47, 8.07], [2.12, 3.87, 0.64], [7.38, 12.5, 12.41], [3.83, 1.32, 11.42], [4.94, 12.8, 4.93], [0.28, 2.3, 3.28], [8.11, 0.97, 1.67], [0.27, 2.0, 10.19], [6.77, 3.37, 9.9], [6.99, 4.92, 2.15], [12.4, 6.47, 9.85], [1.88, 10.79, 12.67], [1.84, 7.99, 9.44], [1.94, 12.36, 8.24], [0.13, 0.73, 13.11], [1.21, 7.33, 13.25], [6.89, 1.29, 7.17], [8.19, 11.97, 8.74], [10.52, 7.0, 13.06], [10.34, 1.28, 11.35], [4.52, 11.51, 10.43], [10.67, 3.45, 0.72], [10.84, 11.27, 11.64], [12.84, 10.32, 8.38], [4.82, 12.31, 1.22], [3.12, 4.32, 8.83]], "Si": [[8.13, 1.84, 3.8], [5.4, 9.41, 9.76], [10.15, 13.27, 1.53], [10.68, 7.77, 6.89], [12.45, 6.0, 2.71], [8.66, 6.12, 3.28], [11.99, 1.38, 4.57], [10.14, 2.79, 4.67], [11.78, 8.27, 2.89], [8.34, 7.93, 6.82], [0.22, 9.61, 6.3], [2.93, 4.53, 2.65], [11.67, 5.75, 6.26], [4.72, 0.69, 7.11], [11.33, 1.24, 0.01], [3.8, 7.96, 10.65], [2.94, 8.81, 12.66], [4.17, 12.03, 8.13], [3.07, 1.86, 5.85], [5.19, 9.97, 7.5]]}}, "density": {"method": "The volume that VASP's r²SCAN+rVV10 gave after the learned potential's quench.", "known_error": "It was about 4% under the measured density in 32 chalcogenide glasses and films.", "g_per_cm3": 4.53}, "thermal_conductivity": {"method": "Calculated by the harmonic theory of Allen and Feldman, in r²SCAN+rVV10 without spin, by our plane-wave PAW DFT code. That relaxed the cell's atoms again at its volume, to 0.003 eV/Å, and found its force constants by perturbation theory, at 300 eV and Γ. They were interpolated to 4×4×4 wavevectors, with the long-ranged forces of the Born charges. A mode's diffusivity sums its couplings to the others by the heat flux, and we gave that sum's delta function a Gaussian's standard deviation of 0.57 meV, which is four spacings of the lower half of the modes. The modes have Bose–Einstein statistics, and the structure is frozen at every temperature. Anharmonicity, the long free paths of sound waves, any electrons' heat and a film's interfaces are left out.", "known_error": "It usually reads low, and it failed its check on changes. For about 35 chalcogenide glasses and films at room temperature, it gave a median of about 0.75 of the measured value, and 0.6 to 1.15 for eight in ten. Most bulk selenides read about 0.7, as did Ge₂Sb₂Te₅, the best-measured film, while one laboratory's films and two Te-rich glasses mostly read high. It followed the changes among bulk Ge–Ga–Se glasses, but among like tellurides it did worse than assuming none. Other temperatures are unchecked, and many such glasses soften or crystallise below 600 K.", "at_300_k_w_per_m_k": 0.277, "along_x_y_and_z_at_300_k_w_per_m_k": [0.301, 0.29, 0.239], "by_temperature_w_per_m_k": {"100 K": 0.23, "150 K": 0.256, "200 K": 0.267, "250 K": 0.273, "300 K": 0.277, "400 K": 0.28, "500 K": 0.282, "600 K": 0.283}}, "dielectric_response": {"method": "Perturbation theory in r²SCAN+rVV10 by our DFT code, on one shifted k-point, with the ions' part from the harmonic modes at Γ. One soft mode can dominate that part in a cell.", "known_error": "These weren't checked against measurements, and defect levels in a quenched cell's gap can inflate them. In 99 chalcogenide cells the electronic constant was a median 6% above that of a method in VASP, and the static one 9%. In this cell, the program warned that the k-points may be too few for this response.", "electronic_dielectric_constant": 14.6, "static_dielectric_constant": 22.7, "mean_born_charges_e": {"Ge": 0.87, "Se": -1.99, "Si": 0.82}}, "run_times": ["r²SCAN+rVV10 relaxation, perturbation theory with a field and Allen–Feldman sums in our DFT code (100 atoms): 699 s on 16 vCPUs (AMD EPYC)."]}